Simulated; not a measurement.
{"material": "amorphous SiO₂/largely crystalline HfO₂ with an oxide layer of 75% Zr and 25% Pr", "family": "dipole layers between amorphous silica and largely crystalline hafnia", "design": {"dopant": "Pr", "codopant": "Zr", "share": 75}, "added_cations_1e14_per_cm2": {"Pr": 1.81, "Zr": 5.44}, "method": "Learned potentials made this structure. NEP89 quenched the two films, and PET-MAD relaxed them, and then, with every mass set to 25 u, melted the middle of the stack at 5000 K, held it at 3200 K for 4.5 ps, cooled it to 1400 K in 9 ps and then to 100 K, and relaxed it. r²SCAN in our DFT code at 500 eV (PAW, Γ point, dipole correction) then relaxed it for up to 12 steps, towards 0.12 eV/Å. Atoms tagged 0 stayed where the potentials put them, and those tagged 2 moved as one body. The undoped stacks' and crystalline oxides' values were calculated beforehand in our DFT code, with the same PAW files. A threshold shift is the vacuum step of a blank, which is the same stack with a layer of HfO₂, less this stack's. The learned potential is poor for open 4f shells, so it melted La in place of Pr, and only the DFT relaxation tells the two apart. There Pr is trivalent, with its 4f electrons held in the core, so their levels are left out of the gap.", "check_against_measurements": "This method missed its check: for six elements, differences between mean shifts were 0.32 V off, where 0.25 was allowed and predicting no change gives 0.44. That supports a large change's direction, and not its size. The other quantities are unchecked. No measured shift was compared for Pr. No measured shift was compared for Zr.", "limits": "There is no silicon channel, gate metal or fixed charge, and the layer was put at the interface by hand. The potentials have no explicit long-range electrostatics. PET-MAD's energies favour large dipoles more than r²SCAN's do, so it probably exaggerates differences between layers. The slab's free faces can set its gap. The melt's height is fixed by an assumed volume for each oxide, which the added thickness mostly repeats.", "note": "This is one small glass. Its step scatters from glass to glass by 0.6 to 1.2 V, depending on the layer, so only the mean of many is a prediction. A state's shares are as our DFT code divides it among the atoms, and another division would give other shares.", "caution": "Some of these results are doubtful; see the notes after them.", "zero_of_the_shifts": "The blank only adds HfO₂ to HfO₂, which should shift nothing, yet its vacuum step lies 0.26 ± 0.05 V from that of the stack with no layer, for an unknown cause. So the zero of these shifts is unsure by about that much, and those from the blank were mostly more negative than the measured ones.", "threshold_shift_of_all_cells_V": {"mean": -0.261, "standard_error": 0.068, "cells": 128, "mean_from_the_stack_with_no_layer": 0.004}, "r2SCAN": {"vacuum_step_hafnia_less_silica_eV": -1.218, "slab_gap_eV": 4.086, "highest_filled_state_shares": {"O": 0.95, "Si": 0.02, "Hf": 0.01, "Zr": 0.01, "Pr": 0.01}, "lowest_empty_state_shares": {"O": 0.39, "Si": 0.0, "Hf": 0.61, "Zr": 0.01, "Pr": 0.0}, "threshold_shift_V": -0.559, "largest_force_left_eV_per_angstrom": 0.173, "dopants": {"Pr": {"effective_coordination_number": 4.34, "oxygen_bond_angstrom": 2.353, "share_of_its_oxygens_on_Si": 0.56, "share_of_its_oxygens_on_Hf": 0.56}, "Zr": {"effective_coordination_number": 5.2, "oxygen_bond_angstrom": 2.083, "share_of_its_oxygens_on_Si": 0.5, "share_of_its_oxygens_on_Hf": 0.54}}, "Si_O_Si_bridges": 38, "oxygens_on_one_Si": 19, "O_O_bonds": 0}, "structure_from_the_learned_potentials": {"cell_angstrom": [10.5, 10.5, 30.0], "elements": "O O Si O Si Si Si O O O O Si O O O O O O O Si O Si O Si O Si Si O O Si O Si O O O O O Si O O Si O Si Si O O Si O O O O Si Si O O O Si O Si O O O O O O O O Si O Si Si O O O O O Hf O O Hf Hf Hf O O Hf O O O O O Hf O O Hf Hf Hf Hf O O O O O Hf O Hf O O O Hf O O O O O O O Hf Hf Hf Hf Hf O Hf Hf O O O O O O Hf O O Hf O O O Hf O O Hf O O O Zr Zr Zr O O O O Zr Zr O O Pr O O O O O O Zr Pr O O O", "tags": "10101110010010010110101010010010010000111011101000000100111001110110001011212111111121122221121212111121122121122222111111212111111121111221111111111111111111111111111", "positions_angstrom": [[3.844, 1.542, 10.247], [4.858, 1.587, 7.832], [5.141, 7.001, 9.696], [4.294, 5.002, 6.911], [9.861, 2.022, 17.512], [5.309, 1.611, 11.018], [7.261, 4.753, 16.563], [9.667, 4.363, 6.315], [8.791, 8.791, 8.458], [2.181, 9.956, 15.74], [9.619, 6.216, 7.978], [8.195, 3.984, 6.936], [4.38, 6.384, 10.967], [8.882, 0.385, 5.364], [7.023, 5.058, 6.58], [7.949, 1.072, 12.178], [2.601, 3.229, 6.099], [3.59, 8.654, 12.288], [6.435, 2.105, 9.839], [2.325, 1.642, 6.2], [3.028, 4.679, 15.918], [7.65, 1.052, 6.21], [4.728, 10.206, 14.134], [9.894, 7.629, 8.715], [6.116, 8.447, 12.914], [5.708, 5.776, 7.168], [1.197, 8.036, 6.439], [10.384, 5.538, 12.258], [0.794, 8.129, 8.036], [0.125, 5.529, 6.885], [6.322, 7.904, 10.372], [8.999, 10.402, 8.464], [2.305, 1.253, 7.803], [7.703, 4.872, 14.959], [0.942, 1.291, 5.457], [7.701, 0.554, 7.762], [5.988, 5.991, 8.755], [3.509, 1.893, 8.71], [8.323, 9.134, 11.536], [7.848, 6.715, 12.479], [3.236, 7.043, 11.89], [0.524, 9.231, 5.586], [7.221, 7.996, 11.754], [4.943, 9.562, 12.69], [9.439, 0.437, 17.674], [8.339, 3.732, 8.533], [10.171, 1.9, 14.723], [3.242, 3.494, 8.719], [4.696, 9.592, 7.276], [5.389, 7.23, 6.506], [7.774, 2.646, 6.157], [4.857, 0.524, 6.575], [4.173, 8.086, 7.184], [8.025, 3.787, 11.22], [3.883, 7.493, 8.677], [3.593, 0.827, 5.591], [7.644, 3.144, 9.87], [5.384, 0.04, 11.489], [0.349, 6.958, 11.646], [1.544, 5.079, 7.545], [6.196, 0.616, 5.676], [0.02, 0.125, 12.041], [3.047, 6.115, 13.166], [9.999, 7.384, 10.309], [0.556, 6.672, 5.818], [9.088, 0.589, 9.911], [1.865, 7.113, 11.06], [10.387, 0.167, 5.944], [2.803, 8.039, 6.323], [2.924, 4.26, 7.314], [9.024, 0.1, 11.494], [10.269, 0.291, 7.554], [4.871, 2.958, 21.368], [8.35, 1.125, 21.784], [5.966, 4.593, 22.812], [4.672, 9.39, 17.041], [1.691, 6.339, 23.789], [4.91, 6.303, 21.218], [3.35, 2.716, 18.424], [1.197, 6.07, 20.079], [5.468, 6.635, 18.987], [2.758, 8.511, 17.192], [6.875, 1.892, 14.727], [8.33, 8.016, 21.779], [9.376, 1.09, 23.567], [5.042, 4.65, 18.896], [2.642, 0.977, 20.412], [5.964, 1.092, 22.82], [8.162, 2.84, 23.914], [3.021, 8.091, 23.751], [6.854, 6.345, 22.194], [4.125, 1.765, 16.09], [0.162, 4.133, 20.25], [1.691, 9.836, 23.793], [3.959, 8.082, 21.901], [6.855, 2.841, 22.195], [1.716, 2.699, 19.888], [8.16, 6.335, 23.91], [9.735, 6.387, 19.566], [0.168, 5.463, 15.244], [7.258, 6.206, 20.108], [1.666, 7.916, 19.39], [9.378, 4.591, 23.554], [2.171, 10.233, 18.2], [5.739, 0.729, 15.713], [3.017, 1.088, 23.74], [10.44, 2.832, 22.851], [9.362, 8.184, 17.735], [6.854, 9.842, 22.198], [8.387, 4.59, 21.794], [2.386, 6.388, 21.867], [8.16, 9.836, 23.92], [10.439, 6.338, 22.854], [10.438, 9.836, 22.862], [5.964, 8.092, 22.821], [0.651, 4.586, 24.627], [3.886, 4.615, 21.904], [4.016, 1.186, 21.85], [5.573, 9.857, 18.831], [8.737, 4.475, 19.728], [5.581, 2.641, 18.748], [3.52, 7.588, 15.385], [9.376, 8.091, 23.563], [8.455, 8.002, 19.592], [3.019, 4.592, 23.739], [6.769, 8.151, 18.418], [5.118, 0.987, 19.884], [2.245, 9.397, 21.825], [7.124, 3.052, 20.136], [4.511, 8.348, 19.776], [3.207, 4.741, 17.868], [4.8, 9.854, 21.791], [0.651, 1.091, 24.636], [8.889, 0.779, 19.829], [9.021, 2.621, 18.75], [1.292, 1.842, 14.886], [0.251, 1.242, 20.262], [1.69, 2.838, 23.787], [0.65, 8.085, 24.634], [6.35, 0.922, 17.709], [1.366, 9.884, 20.033], [2.71, 4.655, 20.045], [7.14, 9.617, 15.746], [2.413, 2.964, 21.915], [7.513, 2.736, 13.091], [9.013, 9.397, 16.085], [10.168, 6.41, 17.039], [7.295, 9.866, 20.157], [6.281, 6.03, 16.918], [0.93, 2.314, 17.838], [1.253, 5.447, 18.078], [9.205, 6.009, 13.848], [2.168, 6.124, 14.944], [9.51, 2.568, 16.071], [8.952, 7.494, 15.301], [1.469, 9.895, 13.526], [0.285, 7.833, 13.056], [9.521, 2.772, 13.56], [9.834, 9.472, 20.003], [8.593, 5.042, 17.571], [9.839, 0.244, 14.792], [6.568, 3.42, 17.113], [2.358, 1.248, 16.606], [5.766, 7.717, 15.42], [1.195, 7.54, 16.316], [5.571, 2.591, 12.234], [3.742, 6.714, 17.893]]}, "structure_after_r2SCAN": {"cell_angstrom": [10.5, 10.5, 30.0], "elements": "O O Si O Si Si Si O O O O Si O O O O O O O Si O Si O Si O Si Si O O Si O Si O O O O O Si O O Si O Si Si O O Si O O O O Si Si O O O Si O Si O O O O O O O O Si O Si Si O O O O O Hf O O Hf Hf Hf O O Hf O O O O O Hf O O Hf Hf Hf Hf O O O O O Hf O Hf O O O Hf O O O O O O O Hf Hf Hf Hf Hf O Hf Hf O O O O O O Hf O O Hf O O O Hf O O Hf O O O Zr Zr Zr O O O O Zr Zr O O Pr O O O O O O Zr Pr O O O", "tags": "10101110010010010110101010010010010000111011101000000100111001110110001011212111111121122221121212111121122121122222111111212111111121111221111111111111111111111111111", "positions_angstrom": [[3.775, 1.5, 10.228], [4.858, 1.587, 7.832], [5.156, 7.033, 9.676], [4.294, 5.002, 6.911], [9.162, 2.071, 17.203], [5.253, 1.663, 10.934], [6.586, 4.725, 16.201], [9.667, 4.363, 6.315], [8.791, 8.791, 8.458], [1.522, 10.169, 15.618], [9.619, 6.216, 7.978], [8.195, 3.984, 6.936], [4.47, 6.363, 10.957], [8.882, 0.385, 5.364], [7.023, 5.058, 6.58], [7.806, 1.303, 12.019], [2.601, 3.229, 6.099], [3.51, 8.706, 11.91], [6.363, 2.244, 9.8], [2.325, 1.642, 6.2], [2.297, 4.985, 15.54], [7.65, 1.052, 6.21], [4.253, 10.28, 13.836], [9.894, 7.629, 8.715], [5.933, 8.497, 12.833], [5.708, 5.776, 7.168], [1.197, 8.036, 6.439], [10.468, 5.769, 12.483], [0.794, 8.129, 8.036], [0.125, 5.529, 6.885], [6.274, 8.058, 10.277], [8.999, 10.402, 8.464], [2.305, 1.253, 7.803], [7.09, 4.639, 14.597], [0.942, 1.291, 5.457], [7.701, 0.554, 7.762], [5.988, 5.991, 8.755], [3.509, 1.893, 8.71], [8.232, 9.266, 11.675], [7.714, 6.737, 12.224], [3.25, 7.027, 11.785], [0.524, 9.231, 5.586], [7.118, 8.116, 11.701], [4.785, 9.61, 12.47], [8.757, 0.494, 17.323], [8.339, 3.732, 8.533], [9.737, 2.065, 14.484], [3.242, 3.494, 8.719], [4.696, 9.592, 7.276], [5.389, 7.23, 6.506], [7.774, 2.646, 6.157], [4.857, 0.524, 6.575], [4.173, 8.086, 7.184], [7.757, 4.054, 11.234], [3.883, 7.493, 8.677], [3.593, 0.827, 5.591], [7.522, 3.343, 9.887], [5.421, 0.103, 11.387], [0.444, 7.054, 11.601], [1.544, 5.079, 7.545], [6.196, 0.616, 5.676], [-0.106, 0.372, 12.106], [3.175, 6.35, 13.219], [10.015, 7.438, 10.321], [0.556, 6.672, 5.818], [9.093, 0.555, 9.907], [1.908, 6.815, 10.919], [10.387, 0.167, 5.944], [2.803, 8.039, 6.323], [2.924, 4.26, 7.314], [8.923, 0.253, 11.519], [10.269, 0.291, 7.554], [4.098, 3.041, 21.088], [7.575, 1.193, 21.449], [5.198, 4.687, 22.488], [4.027, 9.511, 16.754], [0.923, 6.433, 23.465], [4.15, 6.403, 20.897], [2.53, 2.887, 18.112], [0.432, 6.172, 19.79], [4.669, 6.696, 18.765], [2.015, 8.64, 16.961], [6.476, 1.704, 14.551], [7.566, 8.087, 21.453], [8.608, 1.185, 23.243], [4.308, 4.714, 18.488], [1.788, 1.118, 20.182], [5.197, 1.187, 22.496], [7.394, 2.934, 23.59], [2.253, 8.185, 23.426], [6.086, 6.439, 21.87], [3.712, 1.807, 16.178], [-0.613, 4.254, 19.947], [0.924, 9.931, 23.469], [3.192, 8.188, 21.592], [6.087, 2.936, 21.87], [0.91, 2.832, 19.597], [7.392, 6.429, 23.585], [8.969, 6.47, 19.2], [-0.392, 5.474, 15.088], [6.498, 6.245, 19.798], [0.85, 8.02, 19.078], [8.61, 4.685, 23.23], [1.537, 10.36, 18.025], [5.267, 0.684, 15.634], [2.249, 1.183, 23.416], [9.672, 2.927, 22.527], [8.518, 8.253, 17.351], [6.087, 9.937, 21.873], [7.619, 4.652, 21.467], [1.626, 6.51, 21.561], [7.392, 9.931, 23.596], [9.671, 6.432, 22.529], [9.671, 9.931, 22.538], [5.196, 8.187, 22.497], [-0.116, 4.68, 24.303], [3.111, 4.702, 21.585], [3.24, 1.279, 21.526], [4.769, 9.915, 18.614], [7.959, 4.541, 19.384], [4.791, 2.709, 18.317], [2.674, 7.953, 15.076], [8.609, 8.185, 23.239], [7.686, 8.067, 19.229], [2.251, 4.687, 23.415], [5.936, 8.152, 18.148], [4.218, 1.121, 19.468], [1.48, 9.498, 21.512], [6.335, 3.1, 19.79], [3.628, 8.398, 19.451], [2.441, 4.904, 17.462], [4.062, 9.953, 21.368], [-0.117, 1.185, 24.312], [8.036, 0.863, 19.433], [8.278, 2.709, 18.394], [0.846, 2.032, 14.744], [-0.591, 1.338, 19.912], [0.922, 2.932, 23.463], [-0.118, 8.179, 24.31], [5.904, 0.874, 17.59], [0.546, 10.009, 19.75], [1.977, 4.797, 19.74], [6.549, 9.52, 15.48], [1.638, 3.107, 21.609], [7.094, 2.814, 13.108], [8.465, 9.398, 15.636], [9.468, 6.499, 16.756], [6.487, 9.916, 19.862], [5.583, 5.982, 16.396], [0.217, 2.366, 17.596], [0.544, 5.56, 17.804], [8.723, 5.678, 13.632], [1.46, 6.435, 14.47], [8.95, 2.72, 15.785], [8.453, 7.398, 14.878], [1.586, 10.128, 13.371], [0.717, 8.076, 12.85], [9.166, 3.137, 13.4], [9.01, 9.564, 19.644], [7.864, 5.114, 17.224], [9.26, 0.459, 14.557], [5.928, 3.382, 16.76], [1.794, 1.434, 16.505], [4.942, 7.728, 15.161], [0.449, 7.71, 16.071], [5.289, 2.689, 12.133], [3.089, 6.84, 17.483]]}, "notes_on_the_results": {"known_limit": "Where our DFT code holds a lanthanide's 4f shell in the core, it uses pslibrary's PAW files with an added f projector. That projector was set by agreement with VASP, so a repeat in VASP isn't wholly independent. "}, "run_times": ["melt and quench of 2 cells with the learned potential PET-MAD, 64 runs (167 atoms): 2,138 to 7,939 s each on 4 vCPUs (AMD EPYC, Intel Xeon).", "r²SCAN relaxation in our DFT code, 128 runs (167 atoms): 136 to 1,283 s each on 16 vCPUs (AMD EPYC, Intel Xeon).", "HSE06 single point in our DFT code, 4 runs (167 atoms): 531 to 1,352 s each on 16 vCPUs (AMD EPYC, Intel Xeon)."]}